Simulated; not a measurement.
{"material": "amorphous SiO₂/largely crystalline HfO₂ with an oxide layer of Ga, at 10.9×10¹⁴ cations/cm²", "family": "thinner and thicker dipole layers between amorphous silica and largely crystalline hafnia", "design": {"dopant": "Ga", "codopant": null, "share": 50, "cations": 12}, "added_cations_1e14_per_cm2": {"Ga": 10.88}, "method": "Learned potentials made this structure. NEP89 quenched the two films, and PET-MAD relaxed them, and then, with every mass set to 25 u, melted the middle of the stack at 5000 K, held it at 3200 K for 4.5 ps, cooled it to 1400 K in 9 ps and then to 100 K, and relaxed it. r²SCAN at 500 eV (PAW, Γ point, dipole correction) then relaxed it for up to 12 steps, towards 0.12 eV/Å. Atoms tagged 0 stayed where the potentials put them, and those tagged 2 moved as one body. The undoped stacks' and crystalline oxides' values were calculated beforehand in the DFT code, with the same PAW files. A threshold shift is the vacuum step of a blank, which is the same stack with a layer of HfO₂, less this stack's. The blank's layer has as many cations as this one. What HSE06 adds to the blank is taken from a blank with eight. No cell was tested for whether bonds still join the silica to the hafnia.", "check_against_measurements": "At this dose the method failed its check. With La, Al and Y, mean shifts from the blank were 0.37 V off, where predicting no shift gives 0.29, though the three came out in the measured order. From the stack with no layer, which wasn't the check's zero, they were 0.20 V off. The measured values were interpolated or scaled from other doses, and the other elements and quantities are unchecked at this one. No measured shift was compared for Ga.", "limits": "There is no silicon channel, gate metal or fixed charge, and the layer was put at the interface by hand. The potentials have no explicit long-range electrostatics. PET-MAD's energies favour large dipoles more than r²SCAN's do, so it probably exaggerates differences between layers. The slab's free faces can set its gap. The melt's height is fixed by an assumed volume for each oxide, which the added thickness mostly repeats.", "note": "This is one small glass. Its step scatters from glass to glass by 0.6 to 1.2 V, depending on the layer, so only the mean of many is a prediction. A state's shares are as the DFT code divides it among the atoms, and another division would give other shares.", "zero_of_the_shifts": "The blank only adds HfO₂ to HfO₂, which should shift nothing, yet its vacuum step lies 0.41 ± 0.05 V from that of the stack with no layer, for an unknown cause. So the zero of these shifts is unsure by about that much, and those from the blank were mostly more negative than the measured ones.", "threshold_shift_of_all_cells_V": {"mean": 0.132, "standard_error": 0.076, "cells": 128, "mean_from_the_stack_with_no_layer": 0.542}, "r2SCAN": {"vacuum_step_hafnia_less_silica_eV": -2.868, "slab_gap_eV": 3.305, "highest_filled_state_shares": {"Si": 0.02, "O": 0.94, "Hf": 0.03, "Ga": 0.02}, "lowest_empty_state_shares": {"Si": 0.0, "O": 0.39, "Hf": 0.6, "Ga": 0.0}, "threshold_shift_V": 1.181, "largest_force_left_eV_per_angstrom": 0.114, "dopants": {"Ga": {"effective_coordination_number": 4.17, "oxygen_bond_angstrom": 1.878, "share_of_its_oxygens_on_Si": 0.53, "share_of_its_oxygens_on_Hf": 0.44}}, "Si_O_Si_bridges": 39, "oxygens_on_one_Si": 19, "O_O_bonds": 0}, "structure_from_the_learned_potentials": {"cell_angstrom": [10.5, 10.5, 30.0], "elements": "Si O Si O O O O O O Si O O O O Si Si O Si O Si O O O O Si O Si Si O O Si O O Si Si Si O O O Si O Si O O O Si Si Si Si O O O O O O O O O O O Si Si O O Si O O Si O O O O Hf O O O O O O O O O O O Hf Hf Hf O Hf O O O O O Hf Hf O O Hf O Hf O O O Hf O O O O Hf Hf O O Hf O O O O Hf Hf O O Hf Hf O O Hf O O Hf O O O Hf Hf O O O Hf O Hf O Hf O O O O Ga O Ga O O Ga O Ga Ga Ga O Ga O Ga O O O O O Ga O O Ga Ga Ga O O", "tags": "111010101100101011100001100001100000100110101101111001101110001000011100111121222112111212221112212122221211222122212111211211122111122112212222111111111111111111111111111111", "positions_angstrom": [[2.878, 8.716, 11.885], [0.058, 1.21, 10.762], [2.03, 3.252, 16.405], [9.895, 1.526, 6.407], [3.52, 3.639, 12.628], [2.95, 8.216, 5.685], [4.692, 10.217, 16.925], [3.954, 6.67, 9.11], [6.132, 3.563, 12.802], [9.961, 1.653, 12.272], [7.539, 0.433, 5.638], [5.524, 9.154, 5.61], [8.384, 1.162, 12.004], [8.316, 4.594, 8.05], [7.82, 10.177, 11.754], [4.426, 3.384, 8.933], [1.187, 4.749, 12.447], [7.245, 4.576, 9.252], [1.998, 2.842, 10.559], [0.412, 2.685, 6.95], [1.203, 8.597, 7.596], [1.874, 0.763, 8.574], [1.94, 2.366, 6.534], [7.149, 6.103, 9.839], [6.069, 6.644, 10.893], [10.326, 4.081, 6.385], [7.068, 9.426, 6.08], [8.041, 10.284, 8.68], [0.317, 2.795, 8.579], [5.597, 8.061, 10.26], [2.014, 3.407, 12.098], [9.375, 7.399, 7.63], [2.1, 6.208, 7.179], [9.219, 7.242, 6.013], [4.06, 9.236, 6.34], [2.875, 1.327, 7.384], [0.911, 3.351, 17.674], [3.12, 4.274, 8.604], [8.546, 5.795, 5.688], [2.845, 6.914, 17.435], [6.505, 9.789, 12.546], [1.636, 7.568, 6.406], [6.778, 7.083, 12.328], [5.764, 4.244, 8.58], [7.76, 3.711, 10.501], [4.907, 3.904, 11.826], [8.265, 1.59, 6.516], [4.28, 8.229, 9.343], [0.635, 6.878, 10.817], [4.714, 2.993, 10.483], [7.561, 10.062, 10.162], [0.289, 7.352, 5.48], [3.415, 0.221, 6.341], [10.206, 5.991, 15.302], [3.211, 8.946, 10.305], [9.588, 9.929, 8.344], [7.87, 9.572, 16.991], [4.069, 8.196, 12.805], [9.079, 9.09, 12.092], [7.849, 1.303, 8.094], [10.303, 8.498, 8.394], [2.657, 5.803, 8.654], [1.48, 5.947, 9.79], [7.112, 9.356, 7.712], [8.732, 4.411, 6.507], [4.313, 8.902, 7.891], [8.168, 8.371, 5.479], [1.088, 1.84, 9.642], [2.074, 10.024, 12.382], [0.083, 8.124, 9.916], [4.19, 2.051, 8.03], [7.878, 3.098, 6.014], [9.097, 9.888, 15.327], [0.658, 0.608, 20.921], [0.854, 5.832, 20.848], [9.99, 1.237, 15.883], [0.758, 4.164, 24.52], [9.444, 8.465, 18.938], [4.259, 4.165, 24.52], [0.759, 9.414, 24.521], [9.511, 1.755, 22.511], [4.258, 0.86, 20.757], [2.24, 6.89, 15.993], [7.759, 9.412, 24.52], [4.275, 9.906, 18.789], [7.722, 4.471, 19.288], [7.744, 9.591, 19.025], [4.26, 9.413, 24.521], [2.569, 7.173, 20.422], [6.01, 9.73, 22.701], [6.008, 1.757, 22.511], [9.51, 9.73, 22.7], [7.863, 0.524, 20.752], [9.83, 6.377, 11.614], [4.319, 4.546, 18.666], [2.508, 8.263, 24.091], [4.256, 6.973, 24.458], [2.258, 5.874, 18.654], [9.51, 3.013, 24.093], [9.849, 0.596, 18.687], [4.26, 5.598, 22.99], [7.761, 4.164, 24.521], [7.762, 6.971, 24.461], [4.261, 1.723, 24.468], [0.72, 9.519, 18.662], [2.509, 4.482, 22.702], [6.08, 8.309, 18.482], [7.412, 0.262, 14.846], [9.51, 4.477, 22.698], [6.01, 3.013, 24.094], [9.51, 8.262, 24.092], [7.792, 3.107, 20.779], [0.759, 6.971, 24.465], [4.261, 0.351, 22.995], [2.504, 7.009, 22.507], [4.208, 5.828, 20.742], [0.76, 1.722, 24.466], [3.364, 3.963, 16.953], [5.944, 7.162, 20.352], [9.493, 1.861, 20.396], [2.511, 1.76, 22.513], [6.09, 0.372, 19.011], [9.531, 7.088, 20.387], [2.509, 3.015, 24.095], [0.245, 8.962, 16.804], [8.299, 7.92, 14.44], [2.343, 1.753, 20.405], [6.011, 4.48, 22.703], [6.01, 7.006, 22.509], [6.149, 1.799, 20.393], [3.19, 3.396, 19.76], [0.613, 3.076, 20.273], [1.034, 3.654, 15.1], [7.761, 0.348, 22.993], [0.759, 5.6, 22.991], [7.636, 8.278, 20.581], [6.122, 5.691, 18.984], [7.759, 1.721, 24.463], [0.761, 0.35, 22.994], [7.802, 5.815, 20.876], [7.762, 5.597, 22.991], [9.513, 7.006, 22.509], [6.009, 8.263, 24.091], [2.51, 9.734, 22.704], [5.862, 3.24, 19.014], [9.572, 5.5, 19.025], [2.412, 0.344, 18.9], [0.639, 7.568, 15.591], [1.236, 2.163, 12.853], [0.392, 9.434, 12.664], [2.673, 8.31, 18.299], [4.38, 6.431, 17.401], [5.772, 8.38, 13.406], [5.738, 8.284, 15.303], [6.211, 10.038, 15.977], [0.955, 1.681, 14.656], [8.631, 7.255, 12.673], [7.286, 5.973, 16.623], [8.354, 6.226, 15.216], [2.247, 1.696, 15.967], [10.463, 4.699, 13.814], [10.217, 0.547, 13.544], [9.491, 3.133, 12.875], [0.922, 8.328, 20.335], [1.602, 7.616, 11.928], [8.511, 5.287, 13.553], [0.756, 4.622, 19.254], [0.204, 8.754, 14.323], [4.252, 8.422, 20.372], [7.847, 3.83, 12.327], [5.999, 7.229, 16.875], [9.999, 2.087, 17.45], [8.782, 2.882, 18.513], [5.018, 5.48, 11.327]]}, "structure_after_r2SCAN": {"cell_angstrom": [10.5, 10.5, 30.0], "elements": "Si O Si O O O O O O Si O O O O Si Si O Si O Si O O O O Si O Si Si O O Si O O Si Si Si O O O Si O Si O O O Si Si Si Si O O O O O O O O O O O Si Si O O Si O O Si O O O O Hf O O O O O O O O O O O Hf Hf Hf O Hf O O O O O Hf Hf O O Hf O Hf O O O Hf O O O O Hf Hf O O Hf O O O O Hf Hf O O Hf Hf O O Hf O O Hf O O O Hf Hf O O O Hf O Hf O Hf O O O O Ga O Ga O O Ga O Ga Ga Ga O Ga O Ga O O O O O Ga O O Ga Ga Ga O O", "tags": "111010101100101011100001100001100000100110101101111001101110001000011100111121222112111212221112212122221211222122212111211211122111122112212222111111111111111111111111111111", "positions_angstrom": [[2.867, 8.67, 11.87], [0.029, 1.152, 10.705], [2.066, 2.895, 16.298], [9.895, 1.526, 6.407], [3.514, 3.548, 12.629], [2.95, 8.216, 5.685], [4.7, 9.842, 16.88], [3.954, 6.67, 9.11], [6.125, 3.49, 12.779], [9.954, 1.529, 12.225], [7.539, 0.433, 5.638], [5.524, 9.154, 5.61], [8.363, 1.06, 11.999], [8.316, 4.594, 8.05], [7.794, 10.076, 11.747], [4.426, 3.384, 8.933], [1.187, 4.638, 12.47], [7.249, 4.532, 9.242], [2.0, 2.79, 10.542], [0.412, 2.685, 6.95], [1.203, 8.597, 7.596], [1.874, 0.763, 8.574], [1.94, 2.366, 6.534], [7.148, 6.044, 9.862], [6.031, 6.575, 10.872], [10.326, 4.081, 6.385], [7.068, 9.426, 6.08], [8.041, 10.284, 8.68], [0.317, 2.795, 8.579], [5.595, 8.016, 10.266], [2.013, 3.306, 12.087], [9.375, 7.399, 7.63], [2.1, 6.208, 7.179], [9.219, 7.242, 6.013], [4.06, 9.236, 6.34], [2.875, 1.327, 7.384], [0.989, 2.893, 17.623], [3.12, 4.274, 8.604], [8.546, 5.795, 5.688], [2.849, 6.469, 17.34], [6.48, 9.696, 12.557], [1.636, 7.568, 6.406], [6.748, 6.981, 12.314], [5.764, 4.244, 8.58], [7.761, 3.629, 10.468], [4.89, 3.84, 11.821], [8.265, 1.59, 6.516], [4.288, 8.225, 9.336], [0.612, 6.839, 10.766], [4.711, 2.952, 10.47], [7.557, 9.996, 10.155], [0.289, 7.352, 5.48], [3.415, 0.221, 6.341], [10.208, 5.737, 15.235], [3.214, 8.932, 10.305], [9.588, 9.929, 8.344], [7.888, 9.14, 16.934], [4.028, 8.087, 12.787], [9.033, 8.965, 12.097], [7.849, 1.303, 8.094], [10.303, 8.498, 8.394], [2.657, 5.803, 8.654], [1.475, 5.917, 9.773], [7.112, 9.356, 7.712], [8.732, 4.411, 6.507], [4.313, 8.902, 7.891], [8.168, 8.371, 5.479], [1.074, 1.814, 9.619], [2.067, 9.953, 12.416], [0.085, 8.127, 9.918], [4.19, 2.051, 8.03], [7.878, 3.098, 6.014], [9.118, 9.564, 15.292], [0.692, 0.056, 20.797], [0.893, 5.284, 20.747], [10.105, 0.845, 15.823], [0.787, 3.6, 24.404], [9.476, 7.986, 18.875], [4.288, 3.6, 24.404], [0.788, 8.849, 24.405], [9.54, 1.191, 22.395], [4.281, 0.335, 20.636], [2.253, 6.519, 15.896], [7.788, 8.848, 24.404], [4.301, 9.438, 18.715], [7.744, 3.954, 19.208], [7.759, 9.079, 18.938], [4.29, 8.848, 24.404], [2.594, 6.671, 20.314], [6.039, 9.166, 22.585], [6.037, 1.193, 22.395], [9.54, 9.165, 22.584], [7.9, -0.011, 20.654], [9.819, 6.286, 11.525], [4.352, 4.092, 18.581], [2.538, 7.698, 23.975], [4.285, 6.408, 24.342], [2.261, 5.418, 18.544], [9.539, 2.449, 23.977], [9.892, 0.133, 18.592], [4.289, 5.033, 22.874], [7.791, 3.599, 24.405], [7.791, 6.407, 24.345], [4.29, 1.159, 24.352], [0.75, 9.052, 18.623], [2.538, 3.918, 22.586], [6.06, 7.86, 18.402], [7.452, 0.034, 14.901], [9.54, 3.913, 22.582], [6.039, 2.448, 23.978], [9.54, 7.698, 23.976], [7.82, 2.575, 20.698], [0.789, 6.407, 24.349], [4.29, -0.214, 22.879], [2.533, 6.444, 22.391], [4.234, 5.287, 20.599], [0.79, 1.158, 24.35], [3.398, 3.596, 16.861], [5.96, 6.65, 20.233], [9.514, 1.342, 20.292], [2.54, 1.196, 22.397], [6.136, -0.107, 18.922], [9.556, 6.569, 20.275], [2.539, 2.45, 23.979], [0.256, 8.575, 16.764], [8.367, 7.713, 14.406], [2.362, 1.258, 20.291], [6.04, 3.916, 22.587], [6.04, 6.442, 22.393], [6.177, 1.294, 20.291], [3.193, 2.9, 19.625], [0.631, 2.556, 20.202], [1.018, 3.365, 15.091], [7.79, -0.217, 22.877], [0.788, 5.035, 22.875], [7.654, 7.731, 20.48], [6.181, 5.208, 18.856], [7.789, 1.157, 24.347], [0.79, -0.214, 22.878], [7.832, 5.272, 20.783], [7.791, 5.033, 22.875], [9.542, 6.441, 22.393], [6.039, 7.698, 23.975], [2.54, 9.17, 22.588], [5.876, 2.758, 18.951], [9.602, 4.988, 18.934], [2.435, -0.122, 18.791], [0.695, 7.292, 15.464], [1.233, 2.04, 12.798], [0.386, 9.267, 12.596], [2.683, 7.849, 18.239], [4.394, 6.025, 17.332], [5.734, 8.25, 13.339], [5.753, 7.998, 15.223], [6.244, 9.717, 15.953], [1.003, 1.358, 14.531], [8.607, 7.1, 12.599], [7.276, 5.66, 16.48], [8.359, 6.001, 15.121], [2.333, 1.376, 15.787], [10.464, 4.456, 13.801], [10.226, 0.38, 13.447], [9.475, 2.991, 12.874], [0.936, 7.786, 20.271], [1.561, 7.584, 11.895], [8.493, 5.16, 13.442], [0.798, 4.11, 19.168], [0.288, 8.573, 14.272], [4.273, 7.9, 20.308], [7.841, 3.706, 12.281], [5.965, 6.867, 16.735], [10.08, 1.646, 17.39], [8.817, 2.394, 18.431], [4.973, 5.421, 11.321]]}, "run_times": ["melt and quench of 2 cells with the learned potential PET-MAD, 64 runs (174 atoms): 2,351 to 6,699 s each on 4 vCPUs (AMD EPYC, Intel Xeon).", "r²SCAN relaxation, 128 runs (174 atoms): 99 to 1,350 s each on 16 vCPUs (AMD EPYC, Intel Xeon).", "HSE06 single point, 4 runs (174 atoms): 418 to 975 s each on 16 vCPUs (AMD EPYC, Intel Xeon)."]}